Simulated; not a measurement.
{"formula": "DyWC2", "space_group": "Pnma", "property": "Bader charges", "method": {"name": "r²SCAN, with Bader's analysis of the density", "program": "our DFT code", "known_error": "In our tests on ten compounds of lanthanides with 4f in the core, our DFT code's charge on the lanthanide was 0.03 to 0.08 e higher than VASP's, and no other element's differed by more."}, "notes": ["Sites are numbered by element in the order of the structure's list, and are given only where an element's atoms differ by 0.05 e or more.", "A Bader charge is not an oxidation state: in a salt it's usually smaller, and in an alloy it also counts how the atoms share the space.", "Our own script averages the atoms' charges, and gives any maximum of the density on a bond between two like atoms of a non-metal or metalloid to those atoms.", "Electrons between the atoms, as in an electride, count as an atom's unless the density has a maximum there.", "The values leave out spin–orbit coupling.", "The remaining notes are on the crystal's structure and ground state.", "Dy is calculated as trivalent, with its 4f electrons held in the core, so their moment and levels are left out. Its PAW file is pslibrary's, regenerated with an added f projector that was set by agreement with VASP.", "The ground state's values with spin–orbit coupling are our DFT code's without it, plus the changes that VASP finds in r²SCAN, since our DFT code can't add it with our PAW files that hold 4f electrons in the core."], "structure": {"cell": {"a": 5.713, "b": 3.372, "c": 10.765}, "sites": [["Dy", "4c", 0.0865, 0.25, 0.1372], ["W", "4c", 0.4027, 0.25, 0.8889], ["C", "4c", 0.1593, 0.25, 0.7528], ["C", "4c", 0.2214, 0.25, 0.483]], "relaxed_in": "r²SCAN", "starting_structure": "a calculated one from the Materials Project"}, "values": {"mean_charges_e": {"Dy": 1.73, "W": 1.61, "C": -1.67}, "charges_of_unlike_sites_e": {"C1": -1.63, "C2": -1.71}, "mean_basin_volumes_Å3": {"Dy": 13.7, "W": 12.9, "C": 12.7}}, "ground_state": {"method": "r²SCAN", "program": "our DFT code", "energy_above_hull_meV_per_atom": 1, "magnetic_order_without_4f_moments": "none"}, "run_times": {"this_property": ["Our DFT code, r²SCAN single point with Bader charges (16 atoms, 448 k-points): 27 s on 16 vCPUs (Intel Xeon)."]}}